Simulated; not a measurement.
{"formula": "K4OIBr", "space_group": "I4mm", "property": "relaxed structure and formation energy", "method": {"name": "r²SCAN+rVV10", "program": "dft"}, "notes": ["A learned potential took the relaxation's first steps, and DFT finished it. No distortion of lower symmetry was looked for, except any that an order of spins or orbitals brings, so the crystal may be unstable against one.", "The values with spin–orbit coupling rest on a further run, with no atom moved. All the others leave it out.", "The hull is built from a list of measured and predicted phases of these elements, in the same method. Most of those were relaxed by a learned potential and then loosely by DFT, which in a few left the potential's cell as it was.", "A label such as K1 counts that element's sites, in the structure's order.", "The formation energy is relative to bcc K, O₂ molecules, solid I₂ and solid Br₂.", "Our list of phases has no other structure of this formula, so none was compared.", "The gap in r²SCAN+rVV10 is typically 20 to 30% too narrow, by our tests."], "values": {"formation_energy_eV_per_atom": -1.587, "energy_above_hull_meV_per_atom": 8, "cohesive_energy_eV_per_atom": 2.94, "band_gap_eV": 1.52, "gap_is_direct": true, "least_direct_gap_eV": 1.52, "density_g_per_cm3": 2.81, "volume_Å3_per_atom": 32.04, "magnetic_order": "none", "formation_energy_with_spin_orbit_eV_per_atom": -1.582, "band_gap_with_spin_orbit_eV": 1.51, "least_direct_gap_with_spin_orbit_eV": 1.51, "dimensions_of_bonding": 3, "is_polar": true, "nearest_neighbours_Å": {"K–O": 2.53, "K–I": 3.43, "K–Br": 3.44}, "neighbours": {"K1": "1 O at 2.53 Å, 1 I at 3.43 Å, 4 K at 3.56 Å and 4 Br at 3.65 Å [KOIBr₄ octahedron, uneven bonds]", "K2": "1 O at 2.57 Å, 1 Br at 3.44 Å and 4 I at 3.65 Å [KOBrI₄ octahedron]", "K3": "2 O at 2.58 Å (177° apart), 2 Br at 3.48 Å, 8 K (2 at 3.56, 4 at 3.65 and 2 at 3.70 Å) and 2 I at 3.63 Å [KO₂Br₂I₂ octahedron, angles 87 to 95°]", "O": "6 K (1 at 2.53, 1 at 2.57 and 4 at 2.58 Å)", "I": "9 K (1 at 3.43, 4 at 3.63 and 4 at 3.65 Å)", "Br": "9 K (1 at 3.44, 4 at 3.48 and 4 at 3.65 Å)"}, "lowest_mixture_of_other_formulas": [{"formula": "K10O3I4", "space_group": "I4/mmm", "share_of_atoms": 0.607, "formation_energy_eV_per_atom": -1.476, "structure_is_from": "Alexandria"}, {"formula": "K6OBr4", "space_group": "R-3c", "share_of_atoms": 0.393, "formation_energy_eV_per_atom": -1.779, "structure_is_by_analogy": true}], "energy_above_that_mixture_meV_per_atom": 8}, "structure": {"cell": {"a": 5.156, "c": 16.876}, "sites": [["K", "2a", 0, 0, 0], ["K", "2a", 0, 0, 0.3025], ["K", "4b", 0, 0.5, 0.1456], ["O", "2a", 0, 0, 0.1502], ["I", "2a", 0, 0, 0.7966], ["Br", "2a", 0, 0, 0.5066]], "relaxed_in": "r²SCAN+rVV10", "before_relaxation": {"source": "a calculated one from the Open Quantum Materials Database", "space_group": "I4mm", "cell": {"a": 5.25, "c": 17.123}, "sites": [["K", "2a", 0, 0, 0], ["K", "2a", 0, 0, 0.3031], ["K", "4b", 0, 0.5, 0.1473], ["O", "2a", 0, 0, 0.1503], ["I", "2a", 0, 0, 0.7969], ["Br", "2a", 0, 0, 0.5049]]}}, "notes_on_the_results": {"notes": ["No moments survive from a start with parallel spins.", "The band gap is direct, at Γ."], "on_the_method": {"known_error": "On compounds with a large volume per atom in our tests, it missed measured formation enthalpies by 0.06 eV per atom and volumes by 1.7% on average. Its competing phases and elements may have used any of our builds. Put on one zero, their energies agreed within 0.13 meV per atom in nine of ten, but about one magnetic run in fifty ended in another state."}}, "run_times": {"relaxation_and_ground_state": ["The learned potential PET-MAD, first guess at the structure, which DFT may not use (7 atoms): 15 s on 4 vCPUs (AMD EPYC).", "r²SCAN+rVV10 single point, 3 runs (7 atoms): from 8 s (32 k-points) to 15 s (36 k-points, spin-polarised) on 4 vCPUs (Intel Xeon), summing to 35 s.", "r²SCAN+rVV10 relaxation (7 atoms, 36 k-points, 5 steps): 10 s on 4 vCPUs (AMD EPYC).", "r²SCAN+rVV10 single point with band energies, 2 runs (7 atoms, 75 k-points): 10 s (bands at 4 k-points) and 22 s (bands at 49 k-points) on 4 vCPUs (Intel Xeon).", "r²SCAN+rVV10+SOC single point with band energies (7 atoms, 32 k-points, bands at 8 k-points): 23 s on 4 vCPUs (Intel Xeon).", "Together these used 7.7 vCPU-minutes."]}}